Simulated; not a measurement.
{"property": "how strain changes a hop's barrier", "host": "zinc-blende GaAs", "formula": "GaAs", "defect": "an interstitial Ti", "symbol": "Ti_i", "method": "Plane-wave PAW DFT, in a supercell of 256 sites with one k-point away from Γ, Gaussian smearing of 0.01 eV and no symmetry, at 0 K and without vibrations, dispersion or spin–orbit coupling. The starts are the lowest form and the highest saddle of the lowest path for long-range travel that a search with elastic bands had found in r²SCAN, without strain and with an older build. r²SCAN relaxed the atoms to 0.005 eV/Å without strain, and to 0.01 at each strain of the series. The saddle, to twice those forces, came from a minimum-mode search that tested its curvature and order once but not its ends, and was mostly followed by relaxations across that mode and our own Newton steps along it. HSE06 and PBEsol each moved the atoms again, without strain. Each method has its own lattice and elastic constants, and its cutoff's middle is 450 eV in r²SCAN, 390 eV in HSE06 and 390 eV in PBEsol. Each relaxed cell was searched for lower electronic states, with an open shell's net spin held. A strained one starts from the unstrained structure and magnetic order, so another form may come lower under strain. Dipoles come from the stress less the perfect supercell's, averaged over the defect's own symmetry. Charged formation energies have Kumagai and Oba's correction, with r²SCAN's static permittivity and its slope in the strain. Their dipoles take the band edge's own slope, in place of the program's estimated offset. A barrier is a plain difference of energies.", "known_error": "This kind missed its check against measurements. The main methods missed five measured migration volumes, all small, by 93% of their mean size on average. Only one was in a host with a gap, germanium, where r²SCAN has the right sign but over twice the size. No saddle's anisotropy was checked. A migration volume can depend on the supercell's size, mostly in oxides and Ge. In r²SCAN a larger supercell changed 13 of 77 migration volumes by over 10% and 0.5 Å³, with a median of 19% among those. Ten of them were among the 32 in oxides, and two among the five in Ge.", "definitions": "Strain and stress are positive in tension. The conventional cell's a lies along x and its b in the plane of x and y, and tensors are listed as xx, yy, zz, yz, xz and xy. The elastic dipole is minus the formation energy's slope in the strain, with the atoms' chemical potentials fixed. The relaxation volume is that energy's slope in the pressure, where 1 Å³ is 6.24 meV/GPa. It's the crystal's change of volume at a fixed number of sites. An atom's listed neighbours are only its nearest, and may leave out bonds that are over about a tenth longer. A charged defect's values depend on where its electrons go, and have the Fermi level tied to the valence band's top unless they name the conduction band. Where a strain splits either edge, dipoles and slopes take its mean. The barrier is the saddle's energy over the lowest form's, which needn't lie beside it, and leaves out the defect's formation. The migration dipole is the saddle's less the mean over the lowest form's orientations, and a positive migration volume means that pressure raises the barrier. Under biaxial strain the crystal is a film on the named plane with a free face, and under uniaxial stress a bar along the named direction with free sides, both by linear elasticity. Planes or directions that are alike in r²SCAN are listed apart where another method tells them apart. They may be alike only by chance. Otherwise that method's state has less symmetry, or a slight distortion was averaged away in r²SCAN, and then which of them is singled out is arbitrary. Slopes are for the printed orientation under each equivalent plane or direction. The series takes at each sign the one that lowers the energy most, as if the defect could turn, and does so for the form and the saddle separately, so it gives the easiest copy of this hop, which needn't be enough for long-range travel. The barrier's slopes hold only while a strain splits the lowest form's orientations by less than kT.", "notes": ["This charge needn't be the stable one at a given Fermi level."], "host_crystal": {"space_group": "F-43m", "a_b_c_Å": {"r²SCAN": [5.668, 5.668, 5.668], "HSE06": [5.684, 5.684, 5.684], "PBEsol": [5.659, 5.659, 5.659]}, "volume_per_atom_Å3": {"r²SCAN": 22.76, "HSE06": 22.95, "PBEsol": 22.66}, "bulk_modulus_GPa": {"r²SCAN": 72, "HSE06": 72, "PBEsol": 69}, "elastic_constants_in_r²SCAN_GPa": {"C11": 117, "C12": 50, "C44": 60}, "band_gap_eV": {"r²SCAN": 0.96, "HSE06": 1.28, "PBEsol": 0.43}, "gap_under_pressure_meV_per_GPa": {"r²SCAN": 110.7, "HSE06": 117.0, "PBEsol": 107.0}}, "lowest_form": {"charge": 1, "net_spin_μB": 3, "structure_in_r²SCAN": {"point_group_within_0.04_Å": "-43m", "in_words": "One Ti lies between the sites, with 4 Ga at 2.63 Å and 6 As at 2.86 Å. The largest moments, in μB, are 1.82 on Ti.", "nearest_atoms_Å": ["Ti 0.00 0.00 0.00", "Ga 1.52 -1.52 1.52", "Ga -1.52 1.52 1.52", "Ga -1.52 -1.52 -1.52", "Ga 1.52 1.52 -1.52", "As -2.86 0.00 0.00", "As 0.00 -2.86 0.00", "As 2.86 0.00 0.00", "As 0.00 2.86 0.00", "As 0.00 0.00 2.86", "As 0.00 0.00 -2.86"]}, "Bader_charges_and_volumes_in_r²SCAN": "Ti +1.09 e and 12.5 Å³; the perfect host's As -0.77 e and 28.9 Å³; the perfect host's Ga +0.77 e and 16.6 Å³", "elastic_dipole_eV": {"r²SCAN": [6.1, 6.1, 6.1, 0.0, 0.0, 0.0], "HSE06": [5.6, 5.6, 5.6, 0.0, 0.0, 0.0], "PBEsol": [5.1, 5.1, 5.1, 0.0, 0.0, 0.0]}, "relaxation_volume_Å3": {"r²SCAN": 13.6, "HSE06": 12.5, "PBEsol": 11.8}, "relaxation_volume_with_the_Fermi_level_at_the_conduction_band_Å3": {"r²SCAN": 31.3, "HSE06": 31.3, "PBEsol": 29.0}}, "saddle": {"charge": 1, "net_spin_μB": 3, "structure_in_r²SCAN": {"point_group_within_0.04_Å": "m", "in_words": "One Ti lies between the sites, with 3 As at 2.52 to 2.54 Å and 3 Ga at 2.52 to 2.64 Å. The largest moments, in μB, are 1.70 on Ti, 0.14 on Ga, 0.14 on As and 0.14 on As.", "nearest_atoms_Å": ["Ti 0.00 0.00 0.00", "Ga 0.85 -2.21 0.85", "As -0.63 2.36 -0.63", "As -0.77 -0.54 2.35", "As 2.35 -0.54 -0.77", "Ga 0.90 0.91 -2.31", "Ga -2.31 0.91 0.90"]}, "Bader_charges_and_volumes_in_r²SCAN": "Ti +1.12 e and 13.2 Å³", "elastic_dipole_eV": {"r²SCAN": [11.4, 11.7, 11.4, -0.3, -2.5, -0.3], "HSE06": [10.3, 11.1, 11.1, -0.2, -2.8, -0.4], "PBEsol": [11.2, 11.2, 11.2, 0.0, 0.0, 0.0]}, "relaxation_volume_Å3": {"r²SCAN": 25.4, "HSE06": 24.1, "PBEsol": 26.0}, "relaxation_volume_with_the_Fermi_level_at_the_conduction_band_Å3": {"r²SCAN": 43.2, "HSE06": 42.8, "PBEsol": 43.1}}, "hop": {"largest_moves_between_its_ends": "Ti by (1.4, 1.4, 1.4) Å", "barrier_eV": {"r²SCAN": 1.53, "HSE06": 1.55, "PBEsol": 1.46}, "migration_dipole_eV": {"r²SCAN": [5.3, 5.6, 5.3, -0.3, -2.5, -0.3], "HSE06": [4.7, 5.4, 5.4, -0.2, -2.8, -0.4], "PBEsol": [6.1, 6.1, 6.1, 0.0, 0.0, 0.0]}, "migration_volume_Å3": {"r²SCAN": 11.9, "HSE06": 11.5, "PBEsol": 14.1}, "slopes_of_the_barrier": {"meV_per_%_of_biaxial_strain": {"(0 0 1)": {"r²SCAN": -63, "HSE06": -55, "PBEsol": -67}, "(0 1 0)": {"r²SCAN": -58, "HSE06": -55, "PBEsol": -67}, "(1 0 0)": {"r²SCAN": -63, "HSE06": -69, "PBEsol": -67}}, "meV_per_%_of_strain_under_uniaxial_stress": {"[1 1 0]": {"r²SCAN": -28, "HSE06": -23, "PBEsol": -33}, "[1 -1 0], [0 1 -1]": {"r²SCAN": -34, "HSE06": -33, "PBEsol": -33}, "[1 0 -1]": {"r²SCAN": -54, "HSE06": -56, "PBEsol": -33}, "[0 1 1]": {"r²SCAN": -28, "HSE06": -31, "PBEsol": -33}, "[1 0 1]": {"r²SCAN": -2, "HSE06": 2, "PBEsol": -33}}}, "classical_rates_with_an_assumed_prefactor_of_1e13_per_s": {"at_400_°C": {"log10_of_hops_per_s": {"r²SCAN": 1.5, "HSE06": 1.4, "PBEsol": 2.1}, "factor_at_1_GPa_of_pressure": {"r²SCAN": 0.28, "HSE06": 0.29, "PBEsol": 0.22}, "range_of_the_methods_in_decades": 0.7}}}, "agreement_of_the_methods": "Each of the defect's volumes and slopes has 3 methods. Of the 13 that aren't close to zero, they differ on the sign of 1 (the uniaxial slope for the barrier on [1 0 1]), and their range is a median 13% of the largest size.", "series_in_r²SCAN": {"hydrostatic_pressure": {"volume_change_%": [-1.5, 0.0, 1.5], "pressure_GPa": [1.13, 0.0, -1.05], "lowest_form": {"mean_distance_from_Ti_to_its_4_nearest_Ga_Å": [2.618, 2.628, 2.638]}, "saddle": {"mean_distance_from_Ti_to_its_3_nearest_As_Å": [2.52, 2.53, 2.539]}, "barrier_eV": [1.614, 1.533, 1.454]}, "biaxial_strain_on_(0 0 1)_unless_another_is_named": {"strain_%": [-2.0, -1.0, 0.0, 1.0, 2.0], "stress_GPa": [-2.68, -1.29, 0.0, 1.2, 2.31], "volume_change_per_unit_strain": 1.15, "lowest_form": {"mean_distance_from_Ti_to_its_4_nearest_Ga_Å": [2.613, 2.62, 2.628, 2.635, 2.642]}, "saddle": {"plane": ["(0 1 0)", "(0 1 0)", null, "(0 0 1)", "(0 0 1)"], "mean_distance_from_Ti_to_its_3_nearest_As_Å": [2.51, 2.52, 2.53, 2.537, 2.541]}, "barrier_eV": [1.635, 1.587, 1.533, 1.463, 1.38]}, "uniaxial_stress_along_[1 1 0]_unless_another_is_named": {"strain_%": [-1.0, 0.0, 1.0], "stress_GPa": [-1.26, 0.0, 1.19], "volume_change_per_unit_strain": 0.56, "lowest_form": {"mean_distance_from_Ti_to_its_4_nearest_Ga_Å": [2.624, 2.628, 2.631]}, "saddle": {"direction": ["[1 0 1]", null, "[1 0 -1]"], "mean_distance_from_Ti_to_its_3_nearest_As_Å": [2.528, 2.53, 2.54]}, "barrier_eV": [1.533, 1.533, 1.48]}}, "run_times": ["r²SCAN relaxation and search for lower states of the perfect supercell, in the DFT code (256 atoms): 281 s on 32 vCPUs (AMD EPYC).", "r²SCAN relaxation and search for lower states, in the DFT code (257 atoms): 813 s on 32 vCPUs (Intel Xeon).", "r²SCAN relaxations and searches for lower states under strain of the perfect supercell, in the DFT code, 6 runs (256 atoms): 473 to 864 s each on 32 vCPUs (AMD EPYC, Intel Xeon).", "r²SCAN relaxations and searches for lower states under strain, in the DFT code (257 atoms): 2,919 s on 32 vCPUs (AMD EPYC).", "r²SCAN saddle search and search for lower states, in the DFT code (257 atoms): 4,903 s on 32 vCPUs (AMD EPYC).", "r²SCAN saddle searches and searches for lower states under strain, in the DFT code (257 atoms): 7,265 s on 32 vCPUs (AMD EPYC).", "HSE06 relaxation and search for lower states of the perfect supercell, in the DFT code (256 atoms): 90 s on one H200.", "HSE06 relaxation and search for lower states, in the DFT code (257 atoms): 88 s on one H200.", "HSE06 saddle search and search for lower states, in the DFT code (257 atoms): 2,692 s on one H100.", "PBEsol relaxation and search for lower states of the perfect supercell, in the DFT code (256 atoms): 171 s on 32 vCPUs (AMD EPYC).", "PBEsol relaxation and search for lower states, in the DFT code (257 atoms): 379 s on 32 vCPUs (Intel Xeon).", "PBEsol saddle search and search for lower states, in the DFT code (257 atoms): 3,276 s on 32 vCPUs (AMD EPYC)."]}